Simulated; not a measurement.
{"material": "amorphous SiO₂/largely crystalline HfO₂ with an oxide layer of 75% Ge and 25% Pr", "family": "dipole layers between amorphous silica and largely crystalline hafnia", "design": {"dopant": "Ge", "codopant": "Pr", "share": 25}, "added_cations_1e14_per_cm2": {"Ge": 5.44, "Pr": 1.81}, "method": "Learned potentials made this structure. NEP89 quenched the two films, and PET-MAD relaxed them, and then, with every mass set to 25 u, melted the middle of the stack at 5000 K, held it at 3200 K for 4.5 ps, cooled it to 1400 K in 9 ps and then to 100 K, and relaxed it. r²SCAN in our DFT code at 500 eV (PAW, Γ point, dipole correction) then relaxed it for up to 12 steps, towards 0.12 eV/Å. Atoms tagged 0 stayed where the potentials put them, and those tagged 2 moved as one body. The undoped stacks' and crystalline oxides' values were calculated beforehand in our DFT code, with the same PAW files. A threshold shift is the vacuum step of a blank, which is the same stack with a layer of HfO₂, less this stack's. The learned potential is poor for open 4f shells, so it melted La in place of Pr, and only the DFT relaxation tells the two apart. There Pr is trivalent, with its 4f electrons held in the core, so their levels are left out of the gap.", "check_against_measurements": "This method missed its check: for six elements, differences between mean shifts were 0.32 V off, where 0.25 was allowed and predicting no change gives 0.44. That supports a large change's direction, and not its size. The other quantities are unchecked. No measured shift was compared for Ge. No measured shift was compared for Pr.", "limits": "There is no silicon channel, gate metal or fixed charge, and the layer was put at the interface by hand. The potentials have no explicit long-range electrostatics. PET-MAD's energies favour large dipoles more than r²SCAN's do, so it probably exaggerates differences between layers. The slab's free faces can set its gap. The melt's height is fixed by an assumed volume for each oxide, which the added thickness mostly repeats.", "note": "This is one small glass. Its step scatters from glass to glass by 0.6 to 1.2 V, depending on the layer, so only the mean of many is a prediction. A state's shares are as our DFT code divides it among the atoms, and another division would give other shares.", "caution": "Some of these results are doubtful; see the notes after them.", "zero_of_the_shifts": "The blank only adds HfO₂ to HfO₂, which should shift nothing, yet its vacuum step lies 0.26 ± 0.05 V from that of the stack with no layer, for an unknown cause. So the zero of these shifts is unsure by about that much, and those from the blank were mostly more negative than the measured ones. This layer's mean shift is negative from the blank and positive from the stack with no layer, so the calculation doesn't show which way it moves a threshold.", "threshold_shift_of_all_cells_V": {"mean": -0.194, "standard_error": 0.071, "cells": 126, "mean_from_the_stack_with_no_layer": 0.079}, "r2SCAN": {"vacuum_step_hafnia_less_silica_eV": -0.56, "slab_gap_eV": 3.866, "highest_filled_state_shares": {"Si": 0.0, "O": 0.96, "Hf": 0.04, "Ge": 0.0, "Pr": 0.0}, "lowest_empty_state_shares": {"Si": 0.03, "O": 0.54, "Hf": 0.22, "Ge": 0.2, "Pr": 0.02}, "threshold_shift_V": -1.134, "largest_force_left_eV_per_angstrom": 0.054, "dopants": {"Ge": {"effective_coordination_number": 4.42, "oxygen_bond_angstrom": 1.802, "share_of_its_oxygens_on_Si": 0.23, "share_of_its_oxygens_on_Hf": 0.69}, "Pr": {"effective_coordination_number": 4.66, "oxygen_bond_angstrom": 2.359, "share_of_its_oxygens_on_Si": 0.55, "share_of_its_oxygens_on_Hf": 0.45}}, "Si_O_Si_bridges": 42, "oxygens_on_one_Si": 12, "O_O_bonds": 0}, "structure_from_the_learned_potentials": {"cell_angstrom": [10.5, 10.5, 29.0], "elements": "Si O O O O O Si O O O O O Si Si O Si O O O Si O O O Si O Si Si Si O O Si Si O Si Si Si O O O Si Si O Si O O Si O O O O O Si O Si O O O O Si O Si O Si O O O O O O O O O O O O O O O Hf Hf O O O O O Hf Hf Hf Hf O O O O O O O Hf O Hf Hf O Hf O Hf Hf O O O O O Hf O O O O O O Hf O O O Hf O O Hf Hf O Hf O O Hf O Hf Hf O Hf O O O O O O Hf Hf Ge O Ge O O O Ge Ge O O O O O Pr O O O Pr O O Ge Ge O", "tags": "11011111001111111000010010000111011000100000100000101010101000101110011111122212122121211121221121222221222111211212211212111112221221221112221111111111111111111111111", "positions_angstrom": [[1.268, 3.146, 13.435], [4.73, 4.746, 15.7], [5.498, 1.942, 7.648], [5.399, 7.775, 11.797], [8.092, 0.792, 11.585], [3.629, 7.903, 9.844], [2.571, 6.831, 9.273], [1.042, 0.309, 16.262], [8.62, 5.064, 6.548], [3.021, 6.167, 7.854], [3.481, 1.17, 12.308], [7.954, 3.442, 10.78], [5.01, 8.547, 10.439], [7.392, 2.253, 11.744], [3.964, 5.691, 12.405], [6.006, 10.48, 15.329], [6.56, 5.49, 11.505], [2.45, 4.68, 5.645], [6.457, 4.384, 7.877], [3.416, 8.642, 6.109], [3.221, 0.674, 7.288], [8.101, 5.7, 9.221], [1.993, 8.897, 6.905], [6.089, 3.212, 6.826], [0.788, 2.012, 19.921], [8.752, 9.887, 7.17], [2.376, 6.126, 6.339], [6.188, 8.374, 7.66], [5.011, 3.895, 5.822], [3.833, 1.676, 9.756], [2.496, 5.289, 11.865], [4.533, 1.123, 11.119], [9.232, 0.253, 5.871], [7.948, 5.078, 10.732], [10.183, 5.736, 12.869], [0.744, 7.982, 7.432], [3.233, 3.182, 7.641], [9.786, 8.64, 7.343], [1.122, 7.618, 8.996], [7.53, 5.58, 7.664], [8.826, 3.444, 6.449], [0.48, 1.343, 7.488], [0.002, 1.269, 5.928], [3.533, 9.895, 5.079], [2.405, 5.595, 10.285], [3.462, 3.5, 6.041], [7.404, 2.807, 5.978], [4.726, 8.61, 7.042], [8.807, 0.345, 8.489], [3.287, 2.171, 5.134], [5.856, 6.357, 14.026], [3.953, 1.818, 8.19], [8.511, 8.765, 11.956], [2.821, 0.724, 5.682], [2.182, 3.748, 12.243], [9.991, 2.781, 5.522], [7.648, 2.615, 13.304], [9.069, 2.975, 7.991], [5.5, 6.293, 12.432], [6.768, 6.92, 7.242], [9.789, 1.638, 8.548], [0.836, 6.633, 6.501], [2.186, 0.333, 12.86], [7.237, 9.408, 6.996], [4.931, 10.096, 10.798], [10.358, 1.557, 10.016], [10.246, 3.979, 13.35], [3.229, 7.18, 5.428], [1.272, 0.677, 5.168], [9.237, 5.641, 11.567], [7.287, 0.436, 16.238], [6.136, 8.43, 9.269], [2.602, 8.658, 16.914], [8.866, 5.478, 20.271], [1.597, 7.5, 19.036], [10.126, 5.388, 23.872], [2.069, 5.394, 23.911], [7.637, 3.646, 22.103], [4.736, 2.918, 16.605], [0.921, 0.138, 23.492], [8.821, 1.969, 20.287], [10.163, 3.638, 21.915], [2.07, 8.887, 23.911], [6.255, 5.024, 19.38], [4.87, 5.4, 23.853], [9.658, 10.493, 15.963], [3.501, 8.893, 22.377], [2.371, 1.662, 18.698], [5.161, 7.015, 19.756], [9.312, 0.036, 14.013], [4.872, 1.899, 23.855], [9.386, 8.902, 20.166], [10.163, 7.14, 21.915], [4.912, 7.145, 21.895], [1.02, 3.466, 17.937], [1.366, 10.228, 19.179], [8.754, 5.396, 22.399], [6.48, 10.148, 13.794], [8.753, 1.896, 22.399], [0.921, 7.14, 23.494], [7.639, 7.148, 22.104], [6.162, 0.148, 23.487], [4.871, 8.897, 23.851], [10.268, 7.103, 19.784], [0.922, 3.639, 23.494], [2.383, 0.14, 22.093], [4.911, 3.643, 21.898], [3.797, 8.6, 20.039], [2.694, 10.005, 14.139], [0.882, 5.246, 19.877], [6.163, 3.647, 23.486], [5.934, 2.419, 18.247], [3.549, 0.068, 18.15], [7.311, 5.398, 23.916], [9.211, 0.796, 17.937], [2.385, 3.643, 22.096], [10.126, 8.896, 23.871], [7.826, 2.221, 17.373], [3.621, 2.044, 20.216], [2.073, 1.889, 23.911], [7.162, 6.121, 16.578], [6.163, 7.147, 23.484], [3.833, 5.358, 20.282], [1.81, 3.58, 14.889], [2.49, 5.543, 18.665], [9.081, 6.664, 15.901], [1.496, 9.918, 11.76], [3.502, 1.892, 22.379], [7.314, 1.899, 23.921], [7.635, 0.149, 22.105], [4.98, 3.526, 19.792], [7.311, 8.899, 23.917], [3.501, 5.395, 22.379], [3.041, 0.034, 16.039], [2.382, 7.143, 22.092], [8.753, 8.898, 22.398], [9.311, 6.543, 18.053], [8.517, 3.922, 18.295], [6.974, 7.341, 19.12], [4.91, 0.146, 21.898], [10.131, 1.89, 23.868], [10.161, 0.136, 21.912], [10.079, 3.631, 19.717], [10.005, 0.326, 19.78], [6.445, 5.076, 15.304], [9.783, 6.754, 14.003], [7.773, 5.742, 18.722], [2.096, 5.634, 16.675], [2.952, 2.014, 16.724], [10.034, 4.876, 15.948], [2.654, 9.033, 18.695], [1.069, 4.234, 16.343], [9.248, 2.33, 15.72], [1.245, 6.079, 12.544], [6.782, 3.335, 15.933], [3.704, 3.819, 18.264], [4.127, 6.716, 18.077], [10.088, 9.845, 10.686], [5.806, 2.059, 11.456], [4.912, 1.224, 15.423], [9.415, 8.558, 16.18], [3.924, 7.169, 15.79], [7.989, 4.986, 14.382], [1.136, 1.571, 13.287], [8.018, 10.057, 12.966], [8.722, 3.382, 14.445], [5.012, 9.275, 15.804]]}, "structure_after_r2SCAN": {"cell_angstrom": [10.5, 10.5, 29.0], "elements": "Si O O O O O Si O O O O O Si Si O Si O O O Si O O O Si O Si Si Si O O Si Si O Si Si Si O O O Si Si O Si O O Si O O O O O Si O Si O O O O Si O Si O Si O O O O O O O O O O O O O O O Hf Hf O O O O O Hf Hf Hf Hf O O O O O O O Hf O Hf Hf O Hf O Hf Hf O O O O O Hf O O O O O O Hf O O O Hf O O Hf Hf O Hf O O Hf O Hf Hf O Hf O O O O O O Hf Hf Ge O Ge O O O Ge Ge O O O O O Pr O O O Pr O O Ge Ge O", "tags": "11011111001111111000010010000111011000100000100000101010101000101110011111122212122121211121221121222221222111211212211212111112221221221112221111111111111111111111111", "positions_angstrom": [[1.23, 3.158, 13.377], [4.678, 4.821, 15.631], [5.498, 1.942, 7.648], [5.341, 7.812, 11.778], [8.045, 0.836, 11.521], [3.615, 7.945, 9.806], [2.569, 6.849, 9.263], [0.977, 0.357, 16.161], [8.62, 5.064, 6.548], [3.021, 6.167, 7.854], [3.478, 1.195, 12.302], [7.93, 3.49, 10.748], [4.989, 8.585, 10.416], [7.365, 2.302, 11.706], [3.966, 5.673, 12.369], [5.942, 10.557, 15.258], [6.558, 5.546, 11.483], [2.45, 4.68, 5.645], [6.457, 4.384, 7.877], [3.416, 8.642, 6.109], [3.221, 0.674, 7.288], [8.104, 5.733, 9.206], [1.993, 8.897, 6.905], [6.089, 3.212, 6.826], [0.722, 2.076, 19.841], [8.752, 9.887, 7.17], [2.376, 6.126, 6.339], [6.188, 8.374, 7.66], [5.011, 3.895, 5.822], [3.804, 1.692, 9.751], [2.49, 5.286, 11.84], [4.521, 1.155, 11.107], [9.232, 0.253, 5.871], [7.945, 5.121, 10.718], [10.178, 5.762, 12.84], [0.744, 7.982, 7.432], [3.233, 3.182, 7.641], [9.786, 8.64, 7.343], [1.113, 7.622, 8.992], [7.53, 5.58, 7.664], [8.826, 3.444, 6.449], [0.48, 1.343, 7.488], [0.002, 1.269, 5.928], [3.533, 9.895, 5.079], [2.402, 5.615, 10.268], [3.462, 3.5, 6.041], [7.404, 2.807, 5.978], [4.726, 8.61, 7.042], [8.807, 0.345, 8.489], [3.287, 2.171, 5.134], [5.819, 6.426, 13.991], [3.953, 1.818, 8.19], [8.438, 8.8, 11.931], [2.821, 0.724, 5.682], [2.156, 3.745, 12.186], [9.991, 2.781, 5.522], [7.621, 2.658, 13.263], [9.069, 2.975, 7.991], [5.477, 6.332, 12.402], [6.768, 6.92, 7.242], [9.789, 1.638, 8.548], [0.836, 6.633, 6.501], [2.172, 0.346, 12.813], [7.237, 9.408, 6.996], [4.936, 10.137, 10.762], [10.339, 1.598, 10.019], [10.214, 3.998, 13.297], [3.229, 7.18, 5.428], [1.272, 0.677, 5.168], [9.25, 5.674, 11.526], [7.226, 0.519, 16.15], [6.13, 8.44, 9.265], [2.56, 8.723, 16.85], [8.816, 5.557, 20.19], [1.542, 7.568, 18.957], [10.083, 5.466, 23.791], [2.026, 5.472, 23.83], [7.594, 3.724, 22.022], [4.661, 2.984, 16.527], [0.878, 0.217, 23.41], [8.76, 2.05, 20.195], [10.12, 3.716, 21.833], [2.027, 8.966, 23.83], [6.211, 5.103, 19.33], [4.827, 5.478, 23.772], [9.592, 10.552, 15.89], [3.458, 8.971, 22.295], [2.318, 1.732, 18.639], [5.125, 7.092, 19.686], [9.248, 0.104, 13.93], [4.829, 1.978, 23.773], [9.329, 8.972, 20.091], [10.12, 7.218, 21.834], [4.868, 7.223, 21.813], [0.984, 3.577, 17.872], [1.297, 10.292, 19.105], [8.711, 5.474, 22.318], [6.398, 10.236, 13.712], [8.71, 1.974, 22.317], [0.878, 7.219, 23.412], [7.596, 7.226, 22.022], [6.118, 0.226, 23.405], [4.827, 8.975, 23.769], [10.217, 7.179, 19.709], [0.879, 3.718, 23.412], [2.34, 0.218, 22.012], [4.867, 3.721, 21.817], [3.741, 8.665, 19.964], [2.662, 10.006, 14.087], [0.835, 5.325, 19.818], [6.12, 3.725, 23.405], [5.868, 2.491, 18.162], [3.483, 0.142, 18.093], [7.267, 5.476, 23.835], [9.158, 0.853, 17.851], [2.342, 3.721, 22.015], [10.083, 8.974, 23.789], [7.766, 2.278, 17.323], [3.568, 2.133, 20.139], [2.029, 1.967, 23.83], [7.098, 6.179, 16.516], [6.12, 7.226, 23.402], [3.783, 5.431, 20.199], [1.773, 3.619, 14.823], [2.434, 5.613, 18.596], [9.016, 6.72, 15.837], [1.515, 9.936, 11.69], [3.459, 1.971, 22.298], [7.27, 1.977, 23.84], [7.592, 0.227, 22.023], [4.929, 3.606, 19.707], [7.267, 8.977, 23.836], [3.458, 5.473, 22.297], [2.976, 0.088, 15.98], [2.339, 7.221, 22.01], [8.71, 8.977, 22.316], [9.279, 6.605, 17.966], [8.461, 3.998, 18.217], [6.937, 7.409, 19.033], [4.866, 0.224, 21.816], [10.087, 1.968, 23.786], [10.118, 0.214, 21.831], [10.038, 3.709, 19.636], [9.938, 0.392, 19.698], [6.402, 5.121, 15.249], [9.771, 6.801, 13.949], [7.734, 5.808, 18.646], [2.058, 5.719, 16.585], [2.883, 2.074, 16.665], [9.992, 4.936, 15.868], [2.593, 9.099, 18.629], [1.036, 4.315, 16.262], [9.204, 2.389, 15.673], [1.25, 6.08, 12.534], [6.73, 3.391, 15.864], [3.664, 3.904, 18.172], [4.091, 6.779, 18.014], [10.046, 9.917, 10.713], [5.778, 2.115, 11.424], [4.838, 1.288, 15.344], [9.328, 8.621, 16.089], [3.936, 7.221, 15.77], [7.944, 5.042, 14.317], [1.112, 1.58, 13.232], [7.941, 10.113, 12.909], [8.683, 3.443, 14.403], [4.99, 9.336, 15.752]]}, "notes_on_the_results": {"known_limit": "Where our DFT code holds a lanthanide's 4f shell in the core, it uses pslibrary's PAW files with an added f projector. That projector was set by agreement with VASP, so a repeat in VASP isn't wholly independent. "}, "run_times": ["melt and quench of 2 cells with the learned potential PET-MAD, 64 runs (167 atoms): 2,354 to 7,652 s each on 4 vCPUs (AMD EPYC, Intel Xeon).", "r²SCAN relaxation in our DFT code, 128 runs (167 atoms): 115 to 1,089 s each on 16 vCPUs (AMD EPYC, Intel Xeon).", "HSE06 single point in our DFT code, 4 runs (167 atoms): 449 to 905 s each on 16 vCPUs (AMD EPYC, Intel Xeon)."]}